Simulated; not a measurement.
{"series": "Ions by the loss of Cl from SnHClₙ, in the gas", "what_changes": "the number of Cl ligands, n", "about": "These values are gathered from the members' own records, and the series may have further members that aren't given here. A pair of members is compared in the methods that have both. The methods disagree on it if two put it in opposite orders, each by more than any stated margin, and it's otherwise too close to tell if one is within that margin. Signs are counted likewise. A percentage is null where the mean size is within the margin. Agreement between methods doesn't show that they're right.", "quantities": [{"quantity": "the threshold at 0 K of dissociative attachment, with the electron on what is lost, in eV", "methods_and_checks": ["A threshold is the least energy that an electron has to bring for the parts at rest, with no barrier or resonance calculated, and a negative one means that the step gives out energy. Single points in PySCF, in a triple-zeta basis with diffuse functions (quadruple zeta for CCSD(T)), on ωB97X-D3(BJ) structures, with a shared spin–orbit shift and, unless the value is vertical, zero-point energy. A member may never have been made. Each ion has the lowest form that any start reached. Other isomers weren't searched for, and may lie lower. Thresholds of attachment aren't checked against measurements."], "members": [{"member": "e⁻ + SnHCl → SnH + Cl⁻", "ωB97M-V": 0.26, "PBE0-D3(BJ)": 0.32, "r²SCAN-D4": 0.31, "B2GP-PLYP-D3(BJ)": 0.32, "CCSD(T)": 0.28}, {"member": "e⁻ + SnHCl2 → SnHCl + Cl⁻", "ωB97M-V": -1.13, "PBE0-D3(BJ)": -1.0, "r²SCAN-D4": -0.93, "B2GP-PLYP-D3(BJ)": -1.13, "CCSD(T)": -1.15}, {"member": "e⁻ + SnHCl3 → SnHCl2 + Cl⁻", "ωB97M-V": 0.16, "PBE0-D3(BJ)": 0.16, "r²SCAN-D4": 0.09, "B2GP-PLYP-D3(BJ)": 0.18, "CCSD(T)": 0.24}], "agreement": {"margin": 0.05, "all methods": {"on_each_member's_sign": {"agree": 3, "disagree": 0}, "on_each_pair's_order": {"agree": 2, "disagree": 0, "too_close_to_tell": 1}}, "PBE0-D3(BJ) against ωB97M-V": {"on_each_member's_sign": {"agree": 3, "disagree": 0}, "on_each_pair's_order": {"agree": 3, "disagree": 0}, "mean_difference": 0.0633, "mean_absolute_difference_as_percent_of_the_mean_size": 12.3, "mean_absolute_difference_in_changes_between_members_as_percent_of_their_mean_size": 9.4}, "r²SCAN-D4 against ωB97M-V": {"on_each_member's_sign": {"agree": 3, "disagree": 0}, "on_each_pair's_order": {"agree": 3, "disagree": 0}, "mean_difference": 0.06, "mean_absolute_difference_as_percent_of_the_mean_size": 20.6, "mean_absolute_difference_in_changes_between_members_as_percent_of_their_mean_size": 19.4}, "B2GP-PLYP-D3(BJ) against ωB97M-V": {"on_each_member's_sign": {"agree": 3, "disagree": 0}, "on_each_pair's_order": {"agree": 3, "disagree": 0}, "mean_difference": 0.0267, "mean_absolute_difference_as_percent_of_the_mean_size": 5.2, "mean_absolute_difference_in_changes_between_members_as_percent_of_their_mean_size": 4.3}, "CCSD(T) against ωB97M-V": {"on_each_member's_sign": {"agree": 3, "disagree": 0}, "on_each_pair's_order": {"agree": 2, "disagree": 0, "too_close_to_tell": 1}, "mean_difference": 0.0267, "mean_absolute_difference_as_percent_of_the_mean_size": 7.7, "mean_absolute_difference_in_changes_between_members_as_percent_of_their_mean_size": 7.2}}}, {"quantity": "the threshold at 0 K of dissociative ionisation, in eV", "methods_and_checks": ["A threshold is the least energy that an electron has to bring for the parts at rest, with no barrier or resonance calculated, and a negative one means that the step gives out energy. Single points in PySCF, in a triple-zeta basis with diffuse functions (quadruple zeta for CCSD(T)), on ωB97X-D3(BJ) structures, with a shared spin–orbit shift and, unless the value is vertical, zero-point energy. A member may never have been made. Each ion has the lowest form that any start reached. Other isomers weren't searched for, and may lie lower. The check that follows covers only the members that are marked as within it. On 16 measured thresholds of dissociative ionisation (of halomethanes, three hydrides and three carbonyls), ωB97M-V is off by a mean of 0.25 eV (2.1%), which passes the limit of 3% that was set beforehand, as do its trends."], "members": [{"member": "e⁻ + SnHCl → SnH⁺ + Cl + 2 e⁻", "ωB97M-V": 11.11, "PBE0-D3(BJ)": 11.2, "r²SCAN-D4": 11.35, "B2GP-PLYP-D3(BJ)": 11.09, "CCSD(T)": 11.11}, {"member": "e⁻ + SnHCl2 → SnHCl⁺ (rearranged) + Cl + 2 e⁻", "note": "SnHCl⁺ has 1 stretched or broken Sn–H bond (3.25 Å) and 1 new Cl–H contact at a bonding distance (1.29 Å). So this value isn't comparable with an intact ion's.", "ωB97M-V": 10.94, "PBE0-D3(BJ)": 11.02, "r²SCAN-D4": 11.25, "B2GP-PLYP-D3(BJ)": 10.85, "CCSD(T)": 10.93}, {"member": "e⁻ + SnHCl3 → SnHCl2⁺ + Cl + 2 e⁻", "ωB97M-V": 11.95, "PBE0-D3(BJ)": 11.92, "r²SCAN-D4": 11.99, "B2GP-PLYP-D3(BJ)": 11.9, "CCSD(T)": 11.97}], "agreement": {"margin": 0.05, "all methods": {"on_each_member's_sign": {"agree": 3, "disagree": 0}, "on_each_pair's_order": {"agree": 3, "disagree": 0}}, "PBE0-D3(BJ) against ωB97M-V": {"on_each_member's_sign": {"agree": 3, "disagree": 0}, "on_each_pair's_order": {"agree": 3, "disagree": 0}, "mean_difference": 0.0467, "mean_absolute_difference_as_percent_of_the_mean_size": 0.6, "mean_absolute_difference_in_changes_between_members_as_percent_of_their_mean_size": 11.9}, "r²SCAN-D4 against ωB97M-V": {"on_each_member's_sign": {"agree": 3, "disagree": 0}, "on_each_pair's_order": {"agree": 3, "disagree": 0}, "mean_difference": 0.197, "mean_absolute_difference_as_percent_of_the_mean_size": 1.7, "mean_absolute_difference_in_changes_between_members_as_percent_of_their_mean_size": 26.7}, "B2GP-PLYP-D3(BJ) against ωB97M-V": {"on_each_member's_sign": {"agree": 3, "disagree": 0}, "on_each_pair's_order": {"agree": 3, "disagree": 0}, "mean_difference": -0.0533, "mean_absolute_difference_as_percent_of_the_mean_size": 0.5, "mean_absolute_difference_in_changes_between_members_as_percent_of_their_mean_size": 6.9}, "CCSD(T) against ωB97M-V": {"on_each_member's_sign": {"agree": 3, "disagree": 0}, "on_each_pair's_order": {"agree": 3, "disagree": 0}, "mean_difference": 0.00333, "mean_absolute_difference_as_percent_of_the_mean_size": 0.1, "mean_absolute_difference_in_changes_between_members_as_percent_of_their_mean_size": 3.0}}}, {"quantity": "the threshold at 0 K of dissociative attachment, with the electron on what remains, in eV", "methods_and_checks": ["A threshold is the least energy that an electron has to bring for the parts at rest, with no barrier or resonance calculated, and a negative one means that the step gives out energy. Single points in PySCF, in a triple-zeta basis with diffuse functions (quadruple zeta for CCSD(T)), on ωB97X-D3(BJ) structures, with a shared spin–orbit shift and, unless the value is vertical, zero-point energy. A member may never have been made. Each ion has the lowest form that any start reached. Other isomers weren't searched for, and may lie lower. Thresholds of attachment aren't checked against measurements."], "members": [{"member": "e⁻ + SnHCl → SnH⁻ + Cl", "ωB97M-V": 2.76, "PBE0-D3(BJ)": 2.63, "r²SCAN-D4": 2.56, "B2GP-PLYP-D3(BJ)": 2.74, "CCSD(T)": 2.63}, {"member": "e⁻ + SnHCl2 → SnHCl⁻ + Cl", "ωB97M-V": 1.05, "PBE0-D3(BJ)": 1.07, "r²SCAN-D4": 1.12, "B2GP-PLYP-D3(BJ)": 1.0, "CCSD(T)": 0.97}, {"member": "e⁻ + SnHCl3 → SnHCl2⁻ + Cl", "ωB97M-V": 0.49, "PBE0-D3(BJ)": 0.51, "r²SCAN-D4": 0.52, "B2GP-PLYP-D3(BJ)": 0.42, "CCSD(T)": 0.48}], "agreement": {"margin": 0.05, "all methods": {"on_each_member's_sign": {"agree": 3, "disagree": 0}, "on_each_pair's_order": {"agree": 3, "disagree": 0}}, "PBE0-D3(BJ) against ωB97M-V": {"on_each_member's_sign": {"agree": 3, "disagree": 0}, "on_each_pair's_order": {"agree": 3, "disagree": 0}, "mean_difference": -0.03, "mean_absolute_difference_as_percent_of_the_mean_size": 4.0, "mean_absolute_difference_in_changes_between_members_as_percent_of_their_mean_size": 6.6}, "r²SCAN-D4 against ωB97M-V": {"on_each_member's_sign": {"agree": 3, "disagree": 0}, "on_each_pair's_order": {"agree": 3, "disagree": 0}, "mean_difference": -0.0333, "mean_absolute_difference_as_percent_of_the_mean_size": 7.0, "mean_absolute_difference_in_changes_between_members_as_percent_of_their_mean_size": 11.9}, "B2GP-PLYP-D3(BJ) against ωB97M-V": {"on_each_member's_sign": {"agree": 3, "disagree": 0}, "on_each_pair's_order": {"agree": 3, "disagree": 0}, "mean_difference": -0.0467, "mean_absolute_difference_as_percent_of_the_mean_size": 3.3, "mean_absolute_difference_in_changes_between_members_as_percent_of_their_mean_size": 2.2}, "CCSD(T) against ωB97M-V": {"on_each_member's_sign": {"agree": 3, "disagree": 0}, "on_each_pair's_order": {"agree": 3, "disagree": 0}, "mean_difference": -0.0733, "mean_absolute_difference_as_percent_of_the_mean_size": 5.1, "mean_absolute_difference_in_changes_between_members_as_percent_of_their_mean_size": 5.3}}}]}